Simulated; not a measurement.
{"formula": "La5Sb4S", "space_group": "Immm", "property": "plasma frequency and Fermi velocity", "method": {"name": "r²SCAN+rVV10", "program": "The DFT code and BoltzTraP2 26.3.1", "known_error": "In our tests on 28 metals, its plasma frequencies missed the measured ones by 13% in the median and were mostly too high, most of all in the magnets Fe and FeSn, at 1.7 and 2.6 times the measured."}, "notes": ["BoltzTraP2 interpolated the bands from 282 irreducible k-points. The sums over the Fermi surface are at 300 K, without spin–orbit coupling. The plasma frequency is Drude's, unscreened. All electrons are taken to have one mean free path λ, which isn't calculated. Correlations that make electrons heavier are left out."], "values": {"plasma_frequency_eV": 2.63, "rms_fermi_velocity_1e5_m_per_s": 5.56, "resistivity_times_mean_free_path_1e-16_ohm_m2": 41.3, "lowest_plasma_frequency_eV": 2.33, "highest_plasma_frequency_eV": 2.79, "resistivity_times_mean_free_path_along_best_axis_1e-16_ohm_m2": 37.2, "resistivity_times_mean_free_path_along_worst_axis_1e-16_ohm_m2": 50.5}, "structure": {"cell": {"a": 4.524, "b": 6.43, "c": 22.632}, "sites": [["La", "2a", 0, 0, 0], ["La", "4i", 0, 0, 0.2015], ["La", "4i", 0, 0, 0.4067], ["Sb", "4j", 0.5, 0, 0.0992], ["Sb", "4j", 0.5, 0, 0.3048], ["S", "2d", 0.5, 0, 0.5]], "relaxed_in": "r²SCAN+rVV10", "starting_structure": "a calculated one from the Alexandria database"}, "ground_state": {"method": "r²SCAN+rVV10", "program": "dft", "energy_above_hull_meV_per_atom": 25, "magnetic_order": "none"}, "notes_on_the_results": {"notes": ["The plasma frequency is 2.79 eV along b, 2.74 along a and 2.33 along c, with a root mean square of 2.63. On their own k-mesh, these sums have 0.28 states per eV and atom at the Fermi level.", "The resistivity times λ is 37.2 × 10⁻¹⁶ Ω m² along b, 38.6 along a and 50.5 along c, with a harmonic mean of 41.3."]}, "run_times": {"this_property": ["r²SCAN+rVV10 single point with band energies, 5 runs (10 atoms, 200 k-points): from 28 s to 53 s (both of those: bands at 320 k-points) on 16 vCPUs (Intel Xeon), summing to 3.3 min.", "BoltzTraP2, band interpolation and Boltzmann transport, 3 runs (10 atoms, 4 bands): from 3 s (49 irreducible k-points) to 3 s (282 irreducible k-points) on 4 vCPUs (AMD EPYC), summing to 9 s.", "Together these used 53 vCPU-minutes."]}}